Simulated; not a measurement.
{"formula": "Cs2Nb4O11", "space_group": "Imma", "property": "band gap", "method": {"name": "HSE06, without phonons or spin–orbit coupling, but for the values that name the coupling", "program": "dft"}, "notes": ["HSE06's band edges were sought on its k-mesh, at points where the ground state's bands lie at or near their edges, and where its own levels pointed to a narrower gap. So a place that symmetry doesn't fix is usually taken from those bands, and is only rough.", "Coordinates of k are in the reciprocal axes of the conventional cell."], "values": {"band_gap_eV": 4.58, "gap_type": "indirect", "valence_top_at": "near k = (0.5, 0.17, 0)", "conduction_bottom_at": "Γ", "least_direct_gap_eV": 4.66, "least_direct_gap_at": "Γ", "band_gap_with_spin_orbit_eV": 4.57}, "measured": ["Measured on Cs2Nb4O11 (orthorhombic antiferroelectric low-temperature phase, Pnna): band gap 3.55 eV (single crystal, 300 K, spectroscopic ellipsometry).", "Measured on Cs2Nb4O11 (pyrochlore-like): band gap 3.7 eV."], "structure": {"cell": {"a": 7.456, "b": 29.029, "c": 10.566}, "sites": [["Cs", "8h", 0, 0.0576, 0.3756], ["Cs", "8h", 0, 0.1741, 0.6048], ["Nb", "4a", 0, 0, 0], ["Nb", "4e", 0, 0.25, 0.0199], ["Nb", "8g", 0.25, 0.1884, 0.25], ["Nb", "8g", 0.25, 0.5616, 0.25], ["Nb", "8h", 0, 0.1247, 0.9889], ["O", "8h", 0, 0.065, 0.6897], ["O", "8h", 0, 0.0655, 0.0623], ["O", "8h", 0, 0.197, 0.2999], ["O", "8h", 0, 0.198, 0.9221], ["O", "8i", 0.2024, 0.25, 0.126], ["O", "16j", 0.1861, 0.0163, 0.8762], ["O", "16j", 0.1858, 0.1131, 0.8738], ["O", "16j", 0.1889, 0.1497, 0.1174]], "relaxed_in": "r²SCAN", "starting_structure": "a calculated one from the Materials Cloud three-dimensional crystals database, as copied in the data set Massive Atomic Diversity"}, "ground_state": {"method": "r²SCAN", "program": "dft", "energy_above_hull_meV_per_atom": 0, "band_gap_eV": 3.58, "magnetic_order": "none"}, "notes_on_the_results": {"notes": ["The gap with spin–orbit coupling is HSE06's, less the 0.01 eV that the coupling takes from the gap in r²SCAN on this structure."], "on_the_method": {"known_error": "In our tests on 35 oxides of early transition metals to which it gave over 4 eV, HSE06's gap was always wider than the measured one, mostly an edge of absorption, by 1.0 eV on average."}}, "run_times": {"this_property": ["HSE06 single point with band energies (68 atoms, 9 k-points, bands at 1 k-point): 65 s on 32 vCPUs (Intel Xeon).", "r²SCAN+SOC single point with band energies (68 atoms, 9 k-points, with a search for the band edges over many further k-points): 68 s on 16 vCPUs (AMD EPYC).", "Together these used 53 vCPU-minutes.", "Of these, the runs added for a study of the band edges with spin–orbit coupling (methods run: r²SCAN+SOC) used 18 vCPU-minutes.", "A calculation may also rest on runs that weren't added for it."]}}